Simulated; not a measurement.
{"formula": "PbZrO3", "space_group": "Pbam", "property": "a dopant's or impurity's charge states, levels and formation energy", "of": {"defect": "Sn on Pb's site", "site": ["Pb", "4g", 0.2027, 0.1301, 0]}, "series": ["Guests on Pb's site in PbZrO3 (Pbam)", "Sn on Pb's site in different crystals"], "results": {"r²SCAN": {"method": {"name": "r²SCAN supercell at one k-point, searched from several starting structures in PBEsol, corrected for its size, and set against HSE06's band edges, with the energies of the states that are stable or nearly so from a larger supercell of 160 atoms", "program": "VASP 6.6.1 for the supercells and the alignment of the band edges, and our DFT code for the host's permittivities, gap in HSE06 and competing phases, with our own scripts for the search, the relaxations and the size correction", "known_error": "As it's run here, against 16 measured levels of s and p elements on a site (12 in Si or Ge), this method was 0.09 eV off on average, or 7% of the gap (34% at worst), where guessing mid-gap is 31% off. That passed our mark. It gave no value for 2 more. The tests of the method as it's run here weren't blind: the calculation, and our rules for which values count, were refined after results on those cases had been seen, though nothing was fitted to them. Formation energies were checked only for 8 interstitial 3d metals in Si, and were 0.43 eV (16%) from measured ones on average, and mostly too low.", "formation_energies": "They are VASP's, all lowered by 0.03 eV, which is our DFT code's difference from it on single points at a charge of 0, each with its own elements. That is because VASP's PAW files here are lighter."}, "values": {"host_band_gap_in_HSE06_eV": 3.85, "stable_charges": [2, 0, -4], "further_charges_may_be_stable": true, "transition_levels": [{"charges": "+2/0", "above_valence_band_eV": 1.39, "below_conduction_band_eV": 2.47}, {"charges": "0/-4", "above_valence_band_eV": 3.64, "below_conduction_band_eV": 0.22}], "formation_energy_with_fermi_level_at_valence_band_top_eV": {"+2": -1.7, "+1": -0.12, "0": 1.07, "-1": 5.11, "-2": 8.51, "-3": 12.59, "-4": 15.62}, "formation_energy_with_fermi_level_in_mid_gap_eV": 1.07, "growth_for_these_energies": {"favours_the_defect": "most", "chemical_potentials_from_elements_at_0_K_eV": {"Sn": -0.8, "Pb": 0.0}, "in_equilibrium_with": ["the phases into which the crystal would decompose, in its place", "elemental Pb", "solid PbO from the Materials Project", "solid Pb₂SnO₄ from the Materials Project"]}, "capture_of_a_carrier": {"charge_before": 2, "captures": "electron", "zero_phonon_line_eV": 2.27, "relaxation_energy_eV": 1.5, "mean_phonon_energy_meV": 52, "huang_rhys_factor": 28.9, "classical_barrier_to_nonradiative_capture_eV": 0.1, "emission_peak_if_radiative_eV": 0.77, "emission_width_at_300_K_eV": 0.75}}, "bader_charges": {"method": "Bader's partition of r²SCAN's density in our DFT code, on VASP's structures and spins, in units of e. They are usually much smaller than formal charges.", "by_the_cell's_charge": {"+2": {"guest": 2.39, "atom_that_it_replaces": 1.37, "nearest_neighbours": [{"element": "O", "count": 4, "mean_charge": -1.32, "in_the_perfect_crystal": -1.35}]}, "0": {"guest": 1.39, "atom_that_it_replaces": 1.37, "nearest_neighbours": [{"element": "O", "count": 3, "mean_charge": -1.37, "in_the_perfect_crystal": -1.35}]}, "−4": {"guest": -0.18, "atom_that_it_replaces": 1.37, "nearest_neighbours": [{"element": "O", "count": 2, "mean_charge": -1.36, "in_the_perfect_crystal": -1.35}]}}}, "second_code": {"method": "Our DFT code repeated the stable states in r²SCAN as single points on VASP's structures and spins, with its own PAW files and its own energies of the elements. It then searched each for a lower electronic state, with the spin free and the atoms held. The structures, the band edges, any change in a larger supercell and any hydrogen-like estimate are taken from the first calculation, so those aren't checked.", "levels_above_valence_band": {"(+2/0)": {"VASP_eV": 1.39, "dft_eV": 1.41, "difference_as_percent_of_the_gap": 0.6}, "(0/−4)": {"VASP_eV": 3.64, "dft_eV": 3.64, "difference_as_percent_of_the_gap": 0.0}}, "formation_energy_from_the_elements_in_mid_gap": {"VASP_eV": 0.3, "dft_eV": 0.27, "difference_as_percent": -11.1}, "search_by_charge": {"+2": "It found no state more than 0.05 eV lower.", "0": "It found no state more than 0.05 eV lower.", "−4": "It found no state more than 0.05 eV lower."}}, "g0w0": {"method": "Our DFT code ran G₀W₀ from r²SCAN, without spin–orbit coupling, on the host's own cell, with a k-mesh of 3×2×2, and on the defect's closed shells, with the supercell's 80 sites and one k-point. A closed shell's quasiparticle gives the level with the atoms held, and our own code corrects that for the cell's size, taking its charge as a point. VASP's energy of the relaxation that follows is added where an electron leaves, and subtracted where one arrives. A level that takes several electrons at once is the mean of its steps. These levels weren't converged in the cell's size or checked against measurements, and a d or f level can depend strongly on the functional from which G₀W₀ starts.", "host's_gap_eV": 4.21, "levels": {"(+2/0)": {"r²SCAN's_level_as_percent_of_HSE06's_gap": 36, "G₀W₀'s_level_above_its_valence_band_eV": 1.43, "as_percent_of_its_gap": 34, "steps": [{"from_charge": 2, "to_charge": 1, "G₀W₀'s_level_with_the_atoms_held_eV": 3.31, "r²SCAN's_relaxation_energy_eV": 1.5, "change_in_a_larger_supercell_eV": -0.05}, {"from_charge": 0, "to_charge": 1, "G₀W₀'s_level_with_the_atoms_held_eV": 0.17, "r²SCAN's_relaxation_energy_eV": 0.95, "change_in_a_larger_supercell_eV": -0.03}]}}}}, "HSE06": {"method": {"name": "HSE06 supercell at one k-point, with the atoms relaxed from where r²SCAN left them after a search in PBEsol, and also from where the other hybrid did, and corrected for its size, with r²SCAN's changes of energy in a larger supercell of 160 atoms", "program": "Our DFT code, after the semilocal runs in VASP 6.6.1, with our own scripts for the search, the relaxations and the size correction", "known_error": "As it's run here, against 18 measured levels of s and p elements on a site (13 in Si or Ge), this method was 0.08 eV off on average, or 9% of the gap (36% at worst), and mostly too high, where guessing mid-gap is 32% off. That passed our mark. The tests of the method as it's run here weren't blind: the calculation, and our rules for which values count, were refined after results on those cases had been seen, though nothing was fitted to them."}, "values": {"host_band_gap_eV": 3.93, "stable_charges": [2, 0, -4], "further_charges_may_be_stable": true, "transition_levels": [{"charges": "+2/0", "above_valence_band_eV": 1.38, "below_conduction_band_eV": 2.55}, {"charges": "0/-4", "above_valence_band_eV": 3.64, "below_conduction_band_eV": 0.28}]}}, "DD-RSH-CAM": {"method": {"name": "DD-RSH-CAM supercell at one k-point, with the atoms relaxed from where r²SCAN left them after a search in PBEsol, and also from where the other hybrid did, and corrected for its size, with r²SCAN's changes of energy in a larger supercell of 160 atoms", "program": "Our DFT code, after the semilocal runs in VASP 6.6.1, with our own scripts for the search, the relaxations and the size correction", "known_error": "As it's run here, against 16 measured levels of s and p elements on a site (13 in Si or Ge), this method was 0.10 eV off on average, or 10% of the gap (42% at worst), and mostly too high, where guessing mid-gap is 31% off. That passed our mark. It gave no value for 2 more. The tests of the method as it's run here weren't blind: the calculation, and our rules for which values count, were refined after results on those cases had been seen, though nothing was fitted to them."}, "values": {"host_band_gap_eV": 4.42, "stable_charges": [2, 0, -4], "further_charges_may_be_stable": true, "transition_levels": [{"charges": "+2/0", "above_valence_band_eV": 1.7, "below_conduction_band_eV": 2.73}, {"charges": "0/-4", "above_valence_band_eV": 3.97, "below_conduction_band_eV": 0.45}]}}}, "agreement": "The functionals r²SCAN, HSE06 and DD-RSH-CAM agree that this defect can turn positive (a donor level) or negative (an acceptor level), and that it is stable at a charge of +2, 0 and −4. A level counts here however deep it is, and needn't dope the crystal. Further charges may be stable in each. Of the levels that can be compared, (0/−4) differs most: r²SCAN, HSE06 and DD-RSH-CAM put it 95%, 93% and 90% of the way up their gaps, and differ by 5% of the gap. These results aren't independent: the hybrids start from r²SCAN's structures and spins, or from each other's, and try no other charge, and r²SCAN takes HSE06's band edges.", "formation_energy_from_the_elements_in_mid_gap": {"about": "The guest comes from its element at 0 K, and any atom that it replaces returns to its own, so no compound limits their chemical potentials. The Fermi level is in the middle of HSE06's gap, and each method has its own lowest charge there. The elements have r²SCAN's structures and magnetic orders in each method, but for weak moments and moves worth under 0.05 eV, and any change that r²SCAN found in a larger supercell is added in each. Unless it's noted otherwise, the r²SCAN and rev-vdW-DF2 values are VASP's, shifted by our DFT code's difference from it on single points in r²SCAN. The HSE06 value comes from the same code and supercells as its levels, with no dispersion forces. The rev-vdW-DF2 value comes from single points in VASP on r²SCAN's structures and spins, at each charge within 0.5 eV of the lowest in r²SCAN. HSE06's and rev-vdW-DF2's formation energies haven't been checked against measurements.", "r²SCAN": {"program": "VASP, shifted towards our DFT code", "charge": 0, "energy_eV": 0.27}, "HSE06": {"program": "our DFT code", "charge": 0, "energy_eV": 0.12, "by_charge_with_fermi_level_at_valence_band_top_eV": {"+2": -2.63, "0": 0.12, "−4": 14.69}}, "rev-vdW-DF2": {"program": "VASP, shifted towards our DFT code", "charge": 0, "energy_eV": 0.06}, "agreement": {"on_the_sign": "too near zero to tell", "spread_eV": 0.21, "spread_as_percent_of_the_mean_size": 140}}, "explaining_quantities": {"about": "These are for the first supercell, and the charges that came out stable, except those whose energy is only an estimate. Each functional relaxes from the last one's structure, and stops once it's predicted to gain under 8 meV more (16 in r²SCAN, after its first step), so distances may be a few hundredths of an Å off its own minimum, or still the last one's. One k-point can split bonds that should be equal, by as much as 6% for a soft centre in a narrow gap, and so a splitting of that size doesn't show a real distortion. A guest's move off its site may be false too. Orbitals are Kohn–Sham ones at the supercell's one k-point, which misses the band edges, and count from that functional's own valence-band top with no correction for the cell's charge, so they aren't transition levels. The nearest atoms needn't all be bonded.", "host_band_edges_on_r²SCAN's_structure_with_the_mean_potentials_aligned": {"r²SCAN": {"valence_band_top_eV": 0.0, "conduction_band_bottom_eV": 3.27}, "HSE06": {"valence_band_top_eV": -0.44, "conduction_band_bottom_eV": 3.41}}, "host_static_permittivity_in_r²SCAN_principal_values": [45.6, 101.4, 156.6], "r²SCAN": {"moments_and_shares": "within VASP's atomic spheres", "nearest_atoms_of_the_replaced_atom_Å": {"O": [2.42, 2.45, 2.45, 2.68]}, "by_charge": {"+2": {"nearest_atoms_Å": {"O": [1.98, 2.0, 2.01, 2.02]}, "guest_off_its_site_Å": 0.55, "largest_move_of_a_host_atom_Å": 0.64, "the_cell's_moment_μB": 0, "highest_filled_orbital": {"eV": -0.2, "percent_on_the_guest": 0}, "lowest_empty_orbital": {"eV": 2.25, "percent_on_the_guest": 40}}, "0": {"nearest_atoms_Å": {"O": [2.2, 2.21, 2.21, 2.9]}, "guest_off_its_site_Å": 0.23, "largest_move_of_a_host_atom_Å": 0.14, "the_cell's_moment_μB": 0, "highest_filled_orbital": {"eV": 0.26, "percent_on_the_guest": 38}, "lowest_empty_orbital": {"eV": 3.88, "percent_on_the_guest": 1}}, "-4": {"nearest_atoms_Å": {"O": [2.4, 2.41], "Zr": [3.06, 3.06]}, "guest_off_its_site_Å": 0.77, "largest_move_of_a_host_atom_Å": 1.12, "the_cell's_moment_μB": 0, "highest_filled_orbital": {"eV": 2.04, "percent_on_the_guest": 26}, "lowest_empty_orbital": {"eV": 3.75, "percent_on_the_guest": 1}}}}, "HSE06": {"moments_and_shares": "Hirshfeld's and Voronoi's, in our DFT code", "nearest_atoms_of_the_replaced_atom_Å": {"O": [2.38, 2.43, 2.43, 2.74]}, "by_charge": {"+2": {"nearest_atoms_Å": {"O": [1.97, 2.0, 2.0, 2.02]}, "guest_off_its_site_Å": 0.54, "largest_move_of_a_host_atom_Å": 0.68, "the_cell's_moment_μB": 0, "highest_filled_orbital": {"eV": -0.27, "percent_on_the_guest": 0}, "lowest_empty_orbital": {"eV": 3.15, "percent_on_the_guest": 35}}, "0": {"nearest_atoms_Å": {"O": [2.19, 2.21, 2.21, 2.99]}, "guest_off_its_site_Å": 0.21, "largest_move_of_a_host_atom_Å": 0.14, "the_cell's_moment_μB": 0, "highest_filled_orbital": {"eV": 0.26, "percent_on_the_guest": 39}, "lowest_empty_orbital": {"eV": 4.53, "percent_on_the_guest": 1}}, "-4": {"nearest_atoms_Å": {"O": [2.39, 2.4], "Zr": [3.05, 3.06]}, "guest_off_its_site_Å": 0.76, "largest_move_of_a_host_atom_Å": 1.16, "the_cell's_moment_μB": 0, "highest_filled_orbital": {"eV": 2.24, "percent_on_the_guest": 26}, "lowest_empty_orbital": {"eV": 4.28, "percent_on_the_guest": 1}}}}, "DD-RSH-CAM": {"moments_and_shares": "Hirshfeld's and Voronoi's, in our DFT code", "nearest_atoms_of_the_replaced_atom_Å": {"O": [2.35, 2.39, 2.4]}, "by_charge": {"+2": {"nearest_atoms_Å": {"O": [1.98, 1.99, 1.99, 2.0]}, "guest_off_its_site_Å": 0.56, "largest_move_of_a_host_atom_Å": 0.79, "the_cell's_moment_μB": 0, "highest_filled_orbital": {"eV": -0.32, "percent_on_the_guest": 0}, "lowest_empty_orbital": {"eV": 3.76, "percent_on_the_guest": 34}}, "0": {"nearest_atoms_Å": {"O": [2.17, 2.18, 2.19]}, "guest_off_its_site_Å": 0.19, "largest_move_of_a_host_atom_Å": 0.15, "the_cell's_moment_μB": 0, "highest_filled_orbital": {"eV": 0.31, "percent_on_the_guest": 44}, "lowest_empty_orbital": {"eV": 5.0, "percent_on_the_guest": 2}}, "-4": {"nearest_atoms_Å": {"O": [2.39, 2.4], "Zr": [3.06]}, "guest_off_its_site_Å": 0.66, "largest_move_of_a_host_atom_Å": 1.15, "the_cell's_moment_μB": 0, "highest_filled_orbital": {"eV": 2.36, "percent_on_the_guest": 27}, "lowest_empty_orbital": {"eV": 4.82, "percent_on_the_guest": 2}}}}}, "structure": {"host": {"relaxed_in": "r²SCAN", "relaxed_by": "our DFT code", "cell": {"a": 5.916, "b": 11.826, "c": 8.22}, "sites": [["Pb", "4g", 0.2027, 0.1301, 0], ["Pb", "4h", 0.1936, 0.1242, 0.5], ["Zr", "8i", 0.2397, 0.3762, 0.2504], ["O", "4e", 0, 0, 0.2963], ["O", "4f", 0, 0.5, 0.2687], ["O", "4g", 0.1987, 0.9032, 0], ["O", "4h", 0.2235, 0.8446, 0.5], ["O", "8i", 0.0328, 0.2382, 0.2205]], "starting_structure": "a measured one from the Crystallography Open Database"}, "defect_in_r²SCAN": {"supercell_vectors_Å": [[-5.916, 0.0, 8.22], [5.916, 0.0, 8.22], [0.0, 11.826, 0.0]], "the_16_nearest_atoms_from_the_guest_by_charge_Å": {"+2": [["O", 0.64, -1.87, -0.01], ["O", -0.26, 1.25, 1.54], ["O", -0.25, 1.24, -1.56], ["O", -2.01, -0.2, -0.01], ["O", -0.77, -1.35, 2.36], ["O", -0.78, -1.37, -2.4], ["Zr", -2.33, 0.08, 2.13], ["Zr", -2.32, 0.08, -2.15], ["O", 2.25, -1.29, 2.33], ["O", 2.26, -1.3, -2.35], ["Zr", 0.81, -2.77, 2.1], ["Zr", 0.81, -2.78, -2.12], ["O", 1.19, 3.44, -0.01], ["O", 2.58, 1.86, 1.9], ["O", 2.58, 1.86, -1.92], ["Pb", -2.14, -3.08, -0.01]], "0": [["O", -2.13, -0.54, 0.0], ["O", -0.83, 1.18, -1.68], ["O", -0.82, 1.18, 1.68], ["O", 0.19, -2.9, 0.0], ["O", -0.99, -1.64, -2.43], ["O", -0.99, -1.64, 2.43], ["O", 0.8, 3.1, 0.0], ["O", 2.18, 1.49, -1.9], ["O", 2.18, 1.49, 1.9], ["Zr", -2.55, -0.2, 2.07], ["Zr", -2.55, -0.19, -2.07], ["O", 2.0, -1.69, 2.28], ["O", 2.0, -1.7, -2.27], ["Zr", 0.42, 2.81, 2.05], ["Zr", 0.42, 2.81, -2.06], ["Zr", 0.53, -3.1, -2.06]], "-4": [["O", -0.55, 0.6, 2.26], ["O", -0.57, 0.62, -2.26], ["Zr", -2.31, -0.72, 1.88], ["Zr", -2.31, -0.73, -1.87], ["Zr", 0.72, 2.27, -1.92], ["Zr", 0.72, 2.27, 1.93], ["Pb", -2.3, 2.17, 0.0], ["O", 1.33, 2.97, 0.0], ["O", -3.05, -1.25, 0.0], ["O", 2.52, 1.09, -1.95], ["O", 2.54, 1.1, 1.95], ["O", -0.9, -2.24, -2.38], ["O", -0.91, -2.26, 2.36], ["O", 0.45, -3.59, 0.0], ["O", 2.09, -2.1, 2.21], ["O", 2.11, -2.13, -2.22]]}}}, "notes": {"on all the methods": ["The perfect crystal gains by a distortion that a defect or a carrier set off in another calculation, so it is probably unstable at 0 K. These numbers count from the undistorted form, and a state whose cell has taken up that distortion comes out too low.", "Charges from +2 to −4 were calculated, in a supercell of 80 atoms whose images lie 10.1 Å apart. There, at one mean-value k-point, away from Γ, VASP relaxed 143 defect structures with PBEsol, and then, with r²SCAN, the best at each charge that the defect held. A relaxation stops, often at its first step in the second functional, once it is predicted to gain under 4 meV more in the first or 8 meV in the second (16 after its first step), and that gain is counted. One that runs out of steps may have up to 50 meV left. The size correction (after Kumagai and Oba) uses a static permittivity of 46 to 157 by axis. Of the structures in PBEsol, 76 began from random distortions on the reported site, at charges of +2, +1, 0, −1, −2, −3 and −4, and twelve of these came to no usable end. Where PBEsol left other forms near the best there, the lowest few were relaxed in r²SCAN too. Last, ten in PBEsol began from the best structure of a nearby charge. That stage found no clearly lower state that is counted. Since the first supercell's size can decide between close structures, three more of them, at a charge of +2, were relaxed in r²SCAN in a larger one too. No clearly lower state came of that. Each of two sites of Pb had its own search through the charges. The numbers here are for the site Pb1, on which the defect costs least in r²SCAN, to within 0.1 eV, in mid-gap.", "The levels on the other site are only for information, and are from r²SCAN's energies in the first supercell, counted from HSE06's valence-band top. On Pb2 it costs 0.06 eV more in mid-gap, and has (+2/0) at 1.61 eV; (0/−2) at 3.69 eV.", "An electron that might trap itself beside it wasn't sought.", "Only the nearest neighbours are listed, so longer bonds may be left out.", "An element's sites are numbered in the order in which the structure lists them.", "Every value leaves out spin–orbit coupling, which in r²SCAN narrows the host's gap by 0.29 eV (9%).", "The host was relaxed with its symmetry kept. On a coarser k-mesh that both codes took, VASP's gap with the supercell's PAW files differs from our DFT code's in HSE06 by +0.016 eV (+0.4%), and in DD-RSH-CAM by +0.048 eV (+1.1%). The conduction-band bottom is set by our DFT code's gap, so depths below it from VASP's cells would change by as much against VASP's own.", "DD-RSH-CAM's share of exact exchange comes from the electronic permittivity in r²SCAN, and wasn't made self-consistent. Fitted to the screening in the random-phase approximation on r²SCAN's bands, its inverse range is 1.36 Å⁻¹.", "The search can still miss a lower structure. In 91 settled defects of a random sample, twelve further random starting structures at each charge that they held lowered the least energy at some Fermi level by over 0.1 eV in 11, in r²SCAN's first supercell. The median of those falls was 0.4 eV (17% of the gap), and the largest 1.9 eV. Counting unstable charges too, 27 of 424 states fell by over 0.1 eV. This record's values include no such further random structures.", "To scale any error here, 0.1 eV is 2.6% of this crystal's gap in HSE06. The tests and other runs of ours that the methods' notes cite mostly used earlier builds of the programs."], "on r²SCAN": ["Aligned by the mean electrostatic potential, HSE06's valence-band top lies 0.45 eV below r²SCAN's, and its conduction-band bottom 0.14 eV above r²SCAN's, whose gap is 3.27 eV with the supercell's settings. Unless it is said below, a deep level stays put while those edges move, so its depth changes by that edge's shift.", "With r²SCAN, VASP also relaxed the states that are stable or nearly so in a larger supercell, of 160 atoms whose images lie 14.4 Å apart, and corrected them likewise. That changed their energies by +0.06 eV at +2, +0.01 eV at +1, −0.01 eV at 0, +0.06 eV at −1, +0.08 eV at −2, +0.16 eV at −3 and +0.06 eV at −4. The results include those changes, while the structures and the relaxation that follows a capture are the first cell's. Any other charge takes the change of the nearest one that was repeated. Counting from the valence-band top, the first cell alone gave (+2/0) at 1.42 eV; (0/−4) at 3.62 eV.", "The level (+2/0) takes more than one electron at once (negative U), and there the charge +1 lies 0.20 eV higher. The level (0/−4) takes more than one electron at once (negative U), and there the charge −1 lies 0.41 eV higher, −2 lies 0.17 eV higher and −3 lies 0.60 eV higher.", "At a charge of 0, it has 3 O at 2.21 Å, where Pb had 4 O at 2.41 to 2.68 Å (of which 1 O is now 2.90 Å away). At a charge of +2, it has 4 O at 1.98 to 2.02 Å, where Pb had 4 O at 2.41 to 2.68 Å, and lies 0.6 Å off the site. At a charge of −4, it has 2 O at 2.40 Å, where Pb had 4 O at 2.41 to 2.68 Å (of which 2 O are now 3.30 to 3.62 Å away), and lies 0.8 Å off the site, and one O atom has moved 1.1 Å away from the defect's site.", "At a charge of −2 it or the atoms near it can rearrange, but the best such structure that was found misses being stable by 0.17 eV where it comes nearest: it has 3 O at 2.20 to 2.24 Å, where Pb had 4 O at 2.41 to 2.68 Å (of which 1 O is now 3.64 Å away), and lies 0.3 Å off the site, and one O atom has moved 1.3 Å away from the defect's site.", "These energies put the crystal 34 meV per atom above its competing phases of other formulas, so it is taken as level with them, which narrows the chemical potentials' range or fixes them.", "At a charge of +2 the defect can capture an electron from the conduction-band bottom, which frees 2.27 eV. The atoms then move, by 5.5 amu^½ Å in mass-weighted distance, and give 1.50 eV to phonons, so the emission peaks at 0.77 eV. Of that relaxation, 0.29 eV is the correction for the cell's size, mostly for the ions' polarisation beyond it. The motion and its forces are only those within the cell. By the forces that set off that motion, the phonons' mean energy is 52 meV, and so the Huang–Rhys factor is 29. That makes the band 0.66 eV wide at half its height in the cold, and 0.75 eV at 300 K. The two states' parabolas cross 0.10 eV up, which is the classical barrier to capture without light. Any error in HSE06's gap passes into these energies. This capture is at the level (+2/+1), 1.59 eV above the valence-band top and 2.27 eV below the conduction-band bottom. That isn't among the levels above, since the state at a charge of +1 misses being stable by 0.20 eV where it comes nearest. In that state, with one unpaired electron and 59% of the atoms' spin on one Sn and one O, it has 4 O at 2.09 to 2.24 Å, where Pb had 4 O at 2.41 to 2.68 Å, and lies 0.3 Å off the site. Stiff modes rule the phonons' mean energy, so the Huang–Rhys factor is a lower bound. In our tests of an earlier version of this method in GaN, emission peaks were 0.15 to 0.9 eV too low, or 4 to 26% of its gap.", "At a charge of −4 at least one starting structure didn't settle, or moved atoms too far out for this cell, and is left out. That near the conduction-band bottom, and at so high a charge, (0/−4) may not lie in the gap at all, given the error of the correction for the cell's size. The search stops at a charge of −4, though the defect may have room for more electrons. So a level may be missing, and the formation energy too high where the Fermi level is high.", "O₂ is taken as no richer than at 1000 K and 1 bar, and all else is at 0 K. With the Fermi level less than 0.85 eV above the valence-band top its energy is below zero, so it would form until it had pushed the Fermi level back.", "In such a compound of Pb, HSE06's gap may be too wide as well as too narrow, and the levels' depths err with it. The edges' error also passes into the formation energies of charged states, and of those with a shallow or localised carrier.", "The chemical potentials rest on energies at 0 K in r²SCAN, by our DFT code, of the elements, the host and any competing phases, each relaxed within its symmetry and searched for lower magnetic states in small cells. Those phases were picked from lists of known and predicted crystals by earlier calculations and learned potentials' estimates, so one may have been missed. Unmeasured cells that seem to be only the host with a little of the guest weren't counted."], "on HSE06": ["Our DFT code then relaxed the perfect cell and eight of the defect's structures in HSE06, on the same lattice. The perfect cell's atoms moved by up to 0.05 Å, which gained 0.08 eV, and the defect's structures were given the same moves beforehand. The valence-band top and the gap of 3.92 eV are HSE06's by our DFT code for the crystal's own cell, whose atoms were relaxed likewise, but on a k-mesh and with its symmetry kept. That widened the gap by 0.07 eV.", "At each structure's end our DFT code searched for a lower electronic state, with the net spin free. The atoms were held in that search, so it can miss a state that is lower only once they have moved. For the states that count it found none more than 0.03 eV lower.", "At a charge of −4 the defect was also relaxed from the structure and spin that it has in DD-RSH-CAM, which gave the state that counts, whose gain on relaxing is from there.", "With r²SCAN, VASP also relaxed the states that are stable or nearly so in a larger supercell, of 160 atoms whose images lie 14.4 Å apart, and corrected them likewise. That changed their energies by +0.06 eV at +2, +0.01 eV at +1, −0.01 eV at 0, +0.06 eV at −1, +0.08 eV at −2, +0.16 eV at −3 and +0.06 eV at −4. HSE06 wasn't run in that cell, and its energies at those charges are given the same changes. Any other charge takes the change of the nearest one that was repeated.", "As the Fermi level rises through the gap, the defect's charge goes from +2 to 0, then −4. (+2/0) lies 1.38 eV above the valence-band top and 2.55 eV below the conduction-band bottom. It takes more than one electron at once (negative U), and there the charge +1 lies 0.31 eV higher. (0/−4) lies 3.64 eV above the valence-band top and 0.28 eV below the conduction-band bottom. It takes more than one electron at once (negative U), and there the charge −1 lies 0.42 eV higher, −2 lies 0.21 eV higher and −3 lies 0.74 eV higher.", "Counting from the valence-band top, the study from r²SCAN's energies, in HSE06's gap of 3.85 eV on r²SCAN's structure, has (+2/0) at 1.38 eV; (0/−4) at 3.64 eV.", "At a charge of 0, it has 3 O at 2.20 Å, where Pb had 4 O at 2.37 to 2.74 Å (of which 1 O is now 2.99 Å away). At a charge of +2, it has 4 O at 1.97 to 2.02 Å, where Pb had 4 O at 2.37 to 2.74 Å, and lies 0.5 Å off the site. At a charge of −4, it has 2 O at 2.39 Å, where Pb had 4 O at 2.37 to 2.74 Å (of which 2 O are now 3.29 to 3.71 Å away), and lies 0.8 Å off the site, and one O atom has moved 1.2 Å away from the defect's site.", "At a charge of −2 it can rearrange, but the best such structure that was found misses being stable by 0.21 eV where it comes nearest: it has 3 O at 2.18 to 2.24 Å, where Pb had 4 O at 2.37 to 2.74 Å (of which 1 O is now 3.70 Å away), and lies 0.3 Å off the site, and one O atom has moved 1.3 Å away from the defect's site.", "The defect's own relaxation in HSE06 gained 0.07 eV at +2, 0.02 eV at +1, 0.01 eV at 0, 0.03 eV at −1, 0.05 eV at −2, 0.07 eV at −3 and 0.47 eV at −4.", "The following capture's numbers are only for information, and aren't settled, since one of its two states isn't counted as stable. At a charge of +2 the defect can capture an electron from the conduction-band bottom, which frees 2.24 eV. The atoms then move, by 5.6 amu^½ Å in mass-weighted distance, and give 1.57 eV to phonons, so the emission peaks at 0.66 eV. Of that relaxation, 0.30 eV is the correction for the cell's size, mostly for the ions' polarisation beyond it. The motion and its forces are only those within the cell. By the forces that set off that motion, the phonons' mean energy is 52 meV, and so the Huang–Rhys factor is 30. That makes the band 0.67 eV wide at half its height in the cold, and 0.77 eV at 300 K. The two states' parabolas cross 0.07 eV up, which is the classical barrier to capture without light. Any error in HSE06's gap passes into these energies. This capture is at the level (+2/+1), 1.69 eV above the valence-band top and 2.24 eV below the conduction-band bottom. That isn't among the levels above, since the state at a charge of +1 misses being stable by 0.31 eV where it comes nearest. In that state, with one unpaired electron and 44% of the atoms' spin on one Sn, it has 4 O at 2.08 to 2.28 Å, where Pb had 4 O at 2.37 to 2.74 Å, and lies 0.3 Å off the site.", "At a charge of −4 at least one starting structure didn't settle, or moved atoms too far out for this cell, and is left out. That near the conduction-band bottom, and at so high a charge, (0/−4) may not lie in the gap at all, given the error of the correction for the cell's size. The search stops at a charge of −4, though the defect may have room for more electrons. So a level may be missing where the Fermi level is high.", "In such a compound of Pb, HSE06's gap may be too wide as well as too narrow, and the levels' depths err with it."], "on DD-RSH-CAM": ["Our DFT code then relaxed the perfect cell and eight of the defect's structures in DD-RSH-CAM, on the same lattice. The perfect cell's atoms moved by up to 0.17 Å, which gained 0.35 eV, and the defect's structures were given the same moves beforehand. The valence-band top and the gap of 4.42 eV are DD-RSH-CAM's by our DFT code for the crystal's own cell, whose atoms were relaxed likewise, but on a k-mesh and with its symmetry kept. That widened the gap by 0.08 eV. DD-RSH-CAM's share of exact exchange falls from 100% at short range to 18% at long range, which is the inverse of the crystal's electronic permittivity, and is half way between at 0.4 Å. Where a band edge is made of d levels whose shell isn't full, DD-RSH-CAM's gap can be far too wide: by 1 to 3 eV in the monoxides from MnO to NiO (Liu et al., 2020, J. Phys.: Condens. Matter 32, 015502). In our tests it is 0.7 eV too wide in TiO₂, whose shell is empty, and in LiCoO₂, whose cobalt has no moment, it is 6.5 eV where HSE06 gives 4.2.", "At each structure's end our DFT code searched for a lower electronic state, with the net spin free. The atoms were held in that search, so it can miss a state that is lower only once they have moved. For the states that count it found none more than 0.03 eV lower.", "At a charge of −4 the defect was also relaxed from the structure and spin that it has in HSE06, which gave no clearly lower state that it holds tightly.", "With r²SCAN, VASP also relaxed the states that are stable or nearly so in a larger supercell, of 160 atoms whose images lie 14.4 Å apart, and corrected them likewise. That changed their energies by +0.06 eV at +2, +0.01 eV at +1, −0.01 eV at 0, +0.06 eV at −1, +0.08 eV at −2, +0.16 eV at −3 and +0.06 eV at −4. DD-RSH-CAM wasn't run in that cell, and its energies at those charges are given the same changes. Any other charge takes the change of the nearest one that was repeated.", "As the Fermi level rises through the gap, the defect's charge goes from +2 to 0, then −4. (+2/0) lies 1.70 eV above the valence-band top and 2.73 eV below the conduction-band bottom. It takes more than one electron at once (negative U), and there the charge +1 lies 0.39 eV higher. (0/−4) lies 3.97 eV above the valence-band top and 0.45 eV below the conduction-band bottom. It takes more than one electron at once (negative U), and there the charge −1 lies 0.41 eV higher, −2 lies 0.25 eV higher and −3 lies 0.84 eV higher.", "Counting from the valence-band top, the study from r²SCAN's energies, in HSE06's gap of 3.9 eV, has (+2/0) at 1.38 eV; (0/−4) at 3.64 eV. That puts (+2/0) 2.47 eV and (0/−4) 0.22 eV below HSE06's conduction-band bottom.", "At a charge of 0, it has 3 O at 2.18 Å, where Pb had 3 O at 2.34 to 2.39 Å. At a charge of +2, it has 4 O at 1.99 Å, where Pb had 3 O at 2.34 to 2.39 Å, and lies 0.6 Å off the site, and one O atom has moved 0.8 Å towards the defect's site. At a charge of −4, it has 2 O at 2.40 Å, where Pb had 3 O at 2.34 to 2.39 Å (of which 1 O is now 3.25 Å away), and lies 0.7 Å off the site, and one O atom has moved 1.1 Å away from the defect's site.", "At a charge of −2 it can rearrange, but the best such structure that was found misses being stable by 0.25 eV where it comes nearest: it has 3 O at 2.16 to 2.21 Å, where Pb had 3 O at 2.34 to 2.39 Å, and one O atom has moved 1.1 Å away from the defect's site.", "The defect's own relaxation in DD-RSH-CAM gained 0.64 eV at +2, 0.12 eV at +1, 0.04 eV at 0, 0.25 eV at −1, 0.40 eV at −2, 0.54 eV at −3 and 0.60 eV at −4.", "The following capture's numbers are only for information, and aren't settled, since one of its two states isn't counted as stable. At a charge of +2 the defect can capture an electron from the conduction-band bottom, which frees 2.33 eV. The atoms then move, by 6.0 amu^½ Å in mass-weighted distance, and give 1.56 eV to phonons, so the emission peaks at 0.77 eV. Of that relaxation, 0.29 eV is the correction for the cell's size, mostly for the ions' polarisation beyond it. The motion and its forces are only those within the cell. By the forces that set off that motion, the phonons' mean energy is 51 meV, and so the Huang–Rhys factor is 31. That makes the band 0.66 eV wide at half its height in the cold, and 0.76 eV at 300 K. The two states' parabolas cross 0.10 eV up, which is the classical barrier to capture without light. Any error in DD-RSH-CAM's gap passes into these energies. This capture is at the level (+2/+1), 2.09 eV above the valence-band top and 2.33 eV below the conduction-band bottom. That isn't among the levels above, since the state at a charge of +1 misses being stable by 0.39 eV where it comes nearest. In that state, with one unpaired electron and 44% of the atoms' spin on one Sn, it has 4 O at 2.05 to 2.39 Å, where Pb had 3 O at 2.34 to 2.39 Å, and lies 0.3 Å off the site.", "At a charge of −4 at least one starting structure didn't settle, or moved atoms too far out for this cell, and is left out. The search stops at a charge of −4, though the defect may have room for more electrons. So a level may be missing where the Fermi level is high."]}, "run_times": ["HSE06 single point, with a search for lower states, in our DFT code (80 atoms): 17 s on one H100.", "HSE06 relaxation, with a search for lower states, in our DFT code (80 atoms): 17 s on one H200.", "HSE06 band edges of the host in our DFT code (40 atoms): 43 s on 16 vCPUs (AMD EPYC).", "HSE06 relaxation of the host's own cell in our DFT code (40 atoms): 519 s on 8 vCPUs (Intel Xeon).", "HSE06 band edges of the host in our DFT code (40 atoms): 272 s on 8 vCPUs (Intel Xeon).", "HSE06 relaxation, with a search for lower states, in our DFT code, 8 runs (80 atoms): 761 to 1,698 s each on 8 vCPUs (AMD EPYC, Intel Xeon).", "DD-RSH-CAM single point, with a search for lower states, in our DFT code, 2 runs (80 atoms): 723 to 790 s each on 8 vCPUs (AMD EPYC).", "DD-RSH-CAM relaxation, with a search for lower states, in our DFT code, 10 runs (80 atoms): 965 to 5,471 s each on 8 vCPUs (AMD EPYC, Intel Xeon).", "DD-RSH-CAM band edges of the host in our DFT code (40 atoms): 105 s on 16 vCPUs (AMD EPYC).", "DD-RSH-CAM relaxation of the host's own cell in our DFT code (40 atoms): 431 s on 8 vCPUs (AMD EPYC).", "DD-RSH-CAM band edges of the host in our DFT code (40 atoms): 444 s on 8 vCPUs (Intel Xeon).", "HSE06 single point, with a search for lower states, in our DFT code (80 atoms): 583 s on 8 vCPUs (AMD EPYC).", "HSE06 single point of a reference in our DFT code, 2 runs (1 to 2 atoms): 18 to 22 s each on 8 vCPUs (AMD EPYC).", "r²SCAN single point, with a search for lower states, in our DFT code, 4 runs (80 atoms): 56 to 91 s each on 8 vCPUs (AMD EPYC, Intel Xeon).", "r²SCAN single point of a reference in our DFT code, 2 runs (1 to 2 atoms): 3 to 4 s each on 8 vCPUs (AMD EPYC).", "G₀W₀ of the host in our DFT code (40 atoms): 79 s on 16 vCPUs (AMD EPYC).", "G₀W₀ of a doped supercell in our DFT code, 2 runs (80 atoms): 83 to 87 s each on 16 vCPUs (AMD EPYC)."]}